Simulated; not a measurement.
{"step": "Zr(N(CH3)2)3(Cp)* → Zr(N(CH3)2)3* + (Cp)*", "abbreviations": {"Cp": "cyclopentadienyl, C5H5"}, "face": "ZrSi₂(021)", "about": "Part of a network of reactions for the thermal atomic layer deposition of ZrSi2 on itself. The slab was cut from the crystal at rev-vdW-DF2's lattice (a = 3.698, b = 14.789, c = 3.674 Å), and is 8.9 Å thick, with its lowest 56% of atoms held and Si outermost. In rev-vdW-DF2 it had the lowest surface energy, by only 2.8%, of 36 endings of 9 low-index faces that aren't polar, each in its smallest cell, at chemical potentials midway between those of the film's equilibria with its two neighbouring solids. In rev-vdW-DF2's tests of this slab with Cl, CO and an adatom, a finer k-mesh than the energies' moved an energy of adsorption by up to 0.02 eV (1.3%), a wider cell (where the site was the same) by 0.03 eV (2.3%), and more held layers by 0.10 eV (7.1%), where the percentages are of those energies' mean size. By rev-vdW-DF2's static energies this ending would take up more Si even at the film's Si-poor limit, so a lone fragment here binds to a face that would probably be partly covered.", "method": "Plane-wave PAW DFT in our DFT code. rev-vdW-DF2 made the structures and vibrations, from starts that learned potentials proposed, and r²SCAN+rVV10, optB88-vdW and RPBE are single points on those structures. optB88-vdW is close kin to rev-vdW-DF2, so their agreement shows little, and RPBE has no dispersion, so it binds large fragments too weakly. A star marks what is adsorbed. Each fragment is alone in its cell on a clean face, where a film that grows is crowded and rough. Energies are electronic, with no zero-point energy unless they say so. The slab is Zr30Si60, with its lowest 50 atoms held, in a cell of 1.53 nm² by 30 Å, with a dipole correction. Its k-mesh is 2×2 shifted for structures and 2×2 shifted for energies, which are extrapolated from a Gaussian smearing of 0.2 eV. Each energy had a search for lower electronic states. rev-vdW-DF2's also tested for a magnet, and the other methods have spin only where it found one. Wavenumbers are with the slab held still, so by the reduced mass the stretch of a bond to one of its atoms is too low, by up to about half where that atom is much the lighter. Reactants and products are each at their lowest found, and apart, from runs that aren't among those timed here. For a metal complex that any cycle doses, a whole silane, H2, O2, O3 and N2O, that is only among the forms in which it lands from the gas. Free molecules and solids were relaxed in rev-vdW-DF2 too, in cells and meshes of their own, and each method has one cutoff for them and the slab. Atoms count as bonded within 1.22 times the sum of their covalent radii plus 0.1 Å, and hollows of different stacking aren't told apart.", "search": "The learned potential PET-MAD began 32 scans, and refined the lowest, which it also tried at 24 other places. Another learned potential climbed from 32 copies of the lowest tops. DFT tried 4 of the lowest paths, and a lower one may exist. Moves between sites and conformers are taken to be faster than the step. One calculator jumped between all these structures, which is the likely cause of any warning on its trajectory's energy.", "known_errors": ["Against 15 barriers of small molecules on Ru, Rh, Ir and NiAl, derived from measurements (three are those of functionals that match molecular beams, one of them RPBE), the mean absolute error was 0.41 eV (46% of the mean size) in rev-vdW-DF2, 0.50 (55%) in r²SCAN+rVV10, 0.35 (39%) in optB88-vdW and 0.16 (18%) in RPBE. On average rev-vdW-DF2 put the 7 from the gas 0.56 eV (77%) too low, the 5 splittings on the surface 0.29 eV (31%) too low and the 3 recombinations 0.28 eV (22%) too high. In rev-vdW-DF2, 29 differences between them of over 0.2 eV (0.87 on average) were 58% off, and 86% had the right sign. So rev-vdW-DF2 missed our pass mark (0.2 eV and 25%, with differences under 50% off and 85% right in sign). RPBE met it. Trends between faces are barely tested. No measured case had a halogen, a precursor or a large ligand, or was on Mo or a silicide.", "In all 26 whole reactions that were checked against tabulated enthalpies (of metal halides, carbonyls and RuO₄), all four methods put the way from the gaseous precursor to the film too far uphill, by a mean 1.6 to 1.9 eV a molecule (47% to 57% of the mean size). Their spread doesn't show this error, and how it's shared among the steps is unknown.", "A random 162 steps were searched again on PET-MAD alone, about three times as hard and from another seed. In rev-vdW-DF2 its top was over 0.1 eV lower (about 14% of a typical barrier) in 24, and that much higher in 11. Only 10 of the lower ones were converged saddles that lead to the products, and those were at most 0.5 eV lower.", "As a test of the program alone, VASP made r²SCAN+rVV10 single points on the same structures for 1099 steps of smaller fragments without spin. Its barriers differed from our DFT code's by a mean 0.004 eV (0.6% of their mean size), and by at most 0.03."], "outcome": "On the lowest proposed path DFT couldn't converge this step's saddle, so the barrier is only an estimate, which may be too high or too low. The top is no stationary point: DFT relaxed it with its reacting coordinates held where PET-MAD's path was highest, and with springs on any other bond within the adsorbate that was about to part. ", "reaction_energy_eV": {"rev-vdW-DF2": -0.63, "r²SCAN+rVV10": -0.66, "optB88-vdW": -0.48, "RPBE": -0.03, "range": "0.63 eV, 140% of their mean size (0.18 eV without RPBE)", "signs": "too near zero to tell"}, "in_rev-vdW-DF2": {"apart": {"Zr(N(CH3)2)3(Cp)*": "N to 1 Si", "Zr(N(CH3)2)3*": "Zr to 4 Si and 2 Zr; N to 1 Si (×2)", "(Cp)*": "C to 1 Si; C to 1 Zr"}, "at_the_top": {"bonds_to_the_slab_Å": {"C37–Si(s)": [2.04]}, "own_bonds_Å": {"Zr1–N6": 2.04, "C2–N6": 1.45, "N6–C7": 1.46, "Zr1–N15": 2.03, "C11–N15": 1.45, "N15–C16": 1.45, "Zr1–N24": 2.05, "C20–N24": 1.46, "N24–C25": 1.45, "C29–C31": 1.38, "C31–C33": 1.43, "Zr1–C35": 2.41, "C33–C35": 1.41, "C29–C37": 1.46, "C35–C37": 1.5}, "bader_charge_e": -0.15, "bader_charges_e": {"Zr1": 2.18, "C2": 0.36, "N6": -1.15, "C7": 0.33, "C11": 0.34, "N15": -1.16, "C16": 0.32, "C20": 0.34, "N24": -1.17, "C25": 0.32, "C29": -0.04, "C31": -0.02, "C33": -0.1, "C35": -0.38, "C37": -0.49}, "work_function_eV": {"clean": 4.93, "with_it": 3.61}, "largest_move_of_a_slab_atom_Å": 0.26}}, "notes": ["Zr(N(CH3)2)3(Cp)* is taken as it lands from the gas, with no full bond from its Zr to the slab. A form with one may be much lower, and may be the one in which it lands on another face.", "Whatever has over nine atoms other than H is in a wider cell than the rest. Each energy is taken against its own cell's clean slab.", "In RPBE the reactant lies above the free molecule at this structure, so that method's rates here mean little."], "run_times": ["a search for a fragment's poses with the learned potential PET-MAD (128 atoms): 1,498 s on 16 vCPUs (AMD EPYC).", "a search for a step's saddles with the learned potential PET-MAD (128 atoms): 3,030 s on 16 vCPUs (AMD EPYC).", "rev-vdW-DF2 search for a saddle and its ends in our DFT code, with the learned potential PET-MAD choosing the steps, 2 runs (128 atoms): 454 to 2,748 s each on 16 vCPUs (AMD EPYC, Intel Xeon).", "rev-vdW-DF2 relaxation of a slab in our DFT code (90 atoms): 52 s on 16 vCPUs (AMD EPYC).", "rev-vdW-DF2 single point on a slab in our DFT code, with a search for lower electronic states, 3 runs (90 to 128 atoms): 37 to 309 s each on 16 vCPUs (AMD EPYC, Intel Xeon).", "r²SCAN+rVV10 single point on a slab in our DFT code, with a search for lower electronic states, 2 runs (90 to 128 atoms): 165 to 193 s each on 16 vCPUs (AMD EPYC, Intel Xeon).", "optB88-vdW single point on a slab in our DFT code, with a search for lower electronic states, 2 runs (90 to 128 atoms): 36 to 37 s each on 16 vCPUs (AMD EPYC).", "RPBE single point on a slab in our DFT code, with a search for lower electronic states, 2 runs (90 to 128 atoms): 48 to 56 s each on 16 vCPUs (AMD EPYC, Intel Xeon).", "searches for saddles and their ends with a learned potential, and not DFT (128 atoms): 26 s on one shared H100.", "rev-vdW-DF2 force constants of an adsorbate by finite differences in our DFT code, 7 runs (128 atoms): 542 to 2,333 s each on 16 vCPUs (AMD EPYC, Intel Xeon)."]}